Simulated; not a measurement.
{"formula": "Y4MgV3O12", "space_group": "P-1", "property": "altermagnetism and spin splitting", "method": {"name": "r²SCAN+U (U = 1 eV on V)", "program": "dft", "known_error": "Its classing of a given order agreed with a second analysis for all 137 antiferromagnets in our tests, so it is as sure as the calculated order and structure."}, "notes": ["The remaining notes are on the crystal's structure and ground state.", "In our tests on oxides, the gap in r²SCAN with a U missed measured ones by 0.5 eV on average, and was about as often too wide as too narrow.", "r²SCAN+U can choose the wrong magnetic order, or give one to a crystal that really has none."], "values": {"is_altermagnet": false, "largest_spin_moment_within_a_sphere_μB": 1.48}, "structure": {"cell": {"a": 5.261, "b": 5.584, "c": 7.62, "alpha": 90.12, "beta": 89.83, "gamma": 91.22}, "sites": [["Y", "2i", 0.0254, 0.5736, 0.7508], ["Y", "2i", 0.4916, 0.0635, 0.7498], ["Mg", "1a", 0, 0, 0], ["V", "1b", 0, 0, 0.5], ["V", "1e", 0.5, 0.5, 0], ["V", "1h", 0.5, 0.5, 0.5], ["O", "2i", 0.1065, 0.0422, 0.2535], ["O", "2i", 0.1916, 0.3038, 0.558], ["O", "2i", 0.2088, 0.3161, 0.9464], ["O", "2i", 0.3145, 0.7988, 0.556], ["O", "2i", 0.3158, 0.7968, 0.943], ["O", "2i", 0.3841, 0.5414, 0.2451]], "relaxed_in": "r²SCAN+U (U = 1 eV on V)", "starting_structure": "a guess, made by putting other elements into another crystal's structure, and relaxing or resizing it with learned potentials"}, "ground_state": {"method": "r²SCAN+U", "program": "dft", "energy_above_hull_meV_per_atom": 1, "magnetic_order": "antiferromagnetic"}, "notes_on_the_results": {"notes": ["In the calculated order, spins are parallel out to 3.81 Å, and opposed in all of the V1–V3 pairs at 3.88 Å and in all of the V1–V1 pairs at 5.26 Å. An element's sites are numbered as they come in the structure. The real crystal's pattern can be another.", "It isn't an altermagnet, since a translation takes one spin's atoms to the other's, which makes the two spins' bands the same at every k-point. None of the orders that were searched is one."]}}